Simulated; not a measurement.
{"material": "β-Al₀.₂₅Ga₁.₇₅O₃/β-Al₁.₂₅Ga₀.₇₅O₃ on β-Al₁.₂₅Ga₀.₇₅O₃(−201)", "family": "junctions of β-Ga₂O₃'s alloys", "design": {"substrate": "beta-Al1.25Ga0.75O3", "face": "-201", "first": "beta-Al0.25Ga1.75O3", "second": "beta-Al1.25Ga0.75O3"}, "junction": "β-Al₀.₂₅Ga₁.₇₅O₃/β-Al₁.₂₅Ga₀.₇₅O₃ on β-Al₁.₂₅Ga₀.₇₅O₃(−201)", "structure": "β-gallia", "substrate": "β-Al₁.₂₅Ga₀.₇₅O₃", "face": "(−201)", "method": {"program": "dft", "version": "0.2.0 for most permittivities and relaxations of superlattices", "settings": "PAW at 520 eV. Each layer is relaxed in r²SCAN as a strained bulk crystal. Its band edges are those of a dielectric-dependent hybrid, which is PBE0 with its share of exact exchange set once to the inverse of the layer's electronic permittivity in r²SCAN. r²SCAN adds the shifts from a finer k-mesh and from spin–orbit coupling. The potentials at the atoms of an r²SCAN superlattice line up the two layers, whose middles are held while the interfaces relax, and the barriers are the mean of its two interfaces'."}, "check_against_measurements": {"summary": "The barrier for electrons was compared with 10 measured junctions of β-(Al,Ga)₂O₃ on β-Ga₂O₃ (Bhuiyan et al., 2020, 2021 and 2023; Wakabayashi et al., 2018), each a valence offset from photoemission plus measured gaps, with up to 52% Al, which was rounded to eighths. Its mean error was 0.07 eV in a value and 0.12 eV in a change between two junctions, but nine of the ten come from one laboratory and are uncertain by 0.15 to 0.2 eV, and four are on (100), which isn't offered here since its calculated value depends by up to 0.2 eV on where the alloy's cell is cut. The barrier for holes, on which the type of alignment rests, failed its check, and the face's effect, alloys with In or more Al, other substrates and the gaps are unchecked.", "properties": {"barrier for electrons": {"bar": "met", "least_change_taken_as_resolved": "0.2 eV"}}, "failed": {"barrier for holes": "an error in a change of 0.133 eV, against a bar of 0.06 and 0.125 for predicting no change"}}, "warnings": "An alloy is one small ordered cell, the interfaces are undoped, and the atoms don't vibrate. Whether a layer could be grown, or would relax its strain, separate or take another structure, is untested.", "definitions": "The barrier for electrons is the second layer's conduction edge less the first's, and that for holes is the first's valence edge less the second's. Of the four methods, the last is the result, and the only one that the check against measurements speaks of. The substrate only sets the lattice in the plane. Strain is positive under tension, against a lattice that in an alloy is interpolated linearly between calculated ones.", "barriers_from_the_first_layer_into_the_second_eV": {"r²SCAN": {"electrons": 0.831, "holes": 0.027}, "HSE06": {"electrons": 0.783, "holes": 0.055}, "dielectric-dependent hybrid": {"electrons": 0.915, "holes": 0.288}, "that hybrid with spin–orbit coupling": {"electrons": 0.915, "holes": 0.288}}, "calculated_alignment": "straddling (type I)", "layers": [{"material": "β-Al₀.₂₅Ga₁.₇₅O₃", "is_an_ordered_model_of_an_alloy": true, "strains_along_the_cell_vectors_in_the_plane_percent": [-1.87, -2.15], "principal_strains_in_the_plane_percent": [-2.15, -1.87], "strain_along_the_growth_percent": 1.5, "mean_bonds_A": {"Al–O": 1.924, "Ga–O": 1.976, "Ga–O in tetrahedra": 1.834}, "electronic_permittivity_r2scan": 3.64, "share_of_exact_exchange": 0.275, "orbitals_of_the_edges_r2scan": {"valence": {"O 2p": 0.986, "Ga 3d": 0.007}, "conduction": {"O 2s": 0.318, "O 2p": 0.027, "Al 3s": 0.037, "Ga 4s": 0.597, "Ga 4p": 0.019}}, "gap_eV": {"r²SCAN": 3.346, "HSE06": 4.504, "dielectric-dependent hybrid": 5.501, "that hybrid with spin–orbit coupling": 5.501}, "structure_before_relaxing_A": {"symbols": ["O", "O", "O", "O", "O", "O", "O", "O", "O", "O", "O", "O", "Al", "Ga", "Ga", "Ga", "Ga", "Ga", "Ga", "Ga"], "cell": [[14.392992, 0.0, 0.0], [0.0, 2.958, 0.0], [3.454316, 0.0, 4.728614]], "positions": [[3.239574, 0.0, 1.026109], [10.43607, 1.479, 1.026109], [12.778098, 0.0, 1.040295], [5.581602, 1.479, 1.040295], [8.054318, 0.0, 1.253083], [15.250814, 1.479, 1.253083], [9.79299, 0.0, 3.475531], [2.596494, 1.479, 3.475531], [5.06921, 0.0, 3.688319], [12.265706, 1.479, 3.688319], [14.607734, 0.0, 3.702505], [7.411238, 1.479, 3.702505], [4.914343, 0.0, 0.028372], [12.110839, 1.479, 0.028372], [12.932965, 0.0, 4.700242], [5.736469, 1.479, 4.700242], [14.427535, 0.0, 1.820516], [7.231038, 1.479, 1.820516], [3.419774, 0.0, 2.908098], [10.61627, 1.479, 2.908098]]}, "structure_after_relaxing_A": {"symbols": ["O", "O", "O", "O", "O", "O", "O", "O", "O", "O", "O", "O", "Al", "Ga", "Ga", "Ga", "Ga", "Ga", "Ga", "Ga"], "cell": [[14.392992, 0.0, 0.0], [0.0, 2.958, 0.0], [3.364819, 0.0, 4.741431]], "positions": [[3.269318, -0.0, 0.995952], [10.395111, 1.479, 1.037921], [12.755559, 0.0, 1.067124], [5.532957, 1.479, 0.994476], [8.005667, -0.0, 1.274871], [15.250067, 1.479, 1.247592], [9.681701, -0.0, 3.533268], [2.547719, 1.479, 3.479618], [5.050258, -0.0, 3.645317], [12.185762, 1.479, 3.67963], [14.544417, 0.0, 3.726295], [7.391378, 1.479, 3.737747], [4.924055, -0.0, 0.001309], [12.128753, 1.479, 0.015967], [12.801198, 0.0, 4.745589], [5.658584, 1.479, 4.724321], [14.38464, 0.0, 1.878626], [7.128506, 1.479, 1.886057], [3.406448, -0.0, 2.849085], [10.53601, 1.479, 2.893549]]}}, {"material": "β-Al₁.₂₅Ga₀.₇₅O₃", "is_an_ordered_model_of_an_alloy": true, "strains_along_the_cell_vectors_in_the_plane_percent": [0.0, 0.0], "principal_strains_in_the_plane_percent": [0.0, 0.0], "strain_along_the_growth_percent": -0.06, "mean_bonds_A": {"Al–O": 1.931, "Al–O in tetrahedra": 1.783, "Ga–O in tetrahedra": 1.837}, "electronic_permittivity_r2scan": 3.25, "share_of_exact_exchange": 0.308, "orbitals_of_the_edges_r2scan": {"valence": {"O 2p": 0.98, "Al 3p": 0.006, "Ga 4p": 0.006}, "conduction": {"O 2s": 0.308, "O 2p": 0.065, "Al 3s": 0.234, "Al 3p": 0.005, "Ga 4s": 0.379, "Ga 4p": 0.009}}, "gap_eV": {"r²SCAN": 4.205, "HSE06": 5.343, "dielectric-dependent hybrid": 6.704, "that hybrid with spin–orbit coupling": 6.704}, "structure_before_relaxing_A": {"symbols": ["O", "O", "O", "O", "O", "O", "O", "O", "O", "O", "O", "O", "Al", "Al", "Al", "Al", "Al", "Ga", "Ga", "Ga"], "cell": [[14.392992, 0.0, 0.0], [0.0, 2.958, 0.0], [3.356877, 0.0, 4.594288]], "positions": [[3.21843, 0.0, 0.99696], [10.414926, 1.479, 0.99696], [12.756661, 0.0, 1.010743], [5.560165, 1.479, 1.010743], [8.028497, 0.0, 1.217486], [15.224993, 1.479, 1.217486], [9.721372, 0.0, 3.376801], [2.524876, 1.479, 3.376801], [4.993208, 0.0, 3.583544], [12.189704, 1.479, 3.583544], [14.531439, 0.0, 3.597327], [7.334943, 1.479, 3.597327], [4.913759, 0.0, 0.027566], [12.110255, 1.479, 0.027566], [12.83611, 0.0, 4.566722], [5.639614, 1.479, 4.566722], [14.390021, 0.0, 1.768801], [7.193524, 1.479, 1.768801], [3.359848, 0.0, 2.825487], [10.556345, 1.479, 2.825487]]}, "structure_after_relaxing_A": {"symbols": ["O", "O", "O", "O", "O", "O", "O", "O", "O", "O", "O", "O", "Al", "Al", "Al", "Al", "Al", "Ga", "Ga", "Ga"], "cell": [[14.392992, 0.0, 0.0], [0.0, 2.958, 0.0], [3.371488, 0.0, 4.591321]], "positions": [[3.213104, 0.0, 0.978586], [10.453659, 1.479, 0.957047], [12.804857, 0.0, 0.971766], [5.528813, 1.479, 0.986567], [8.090996, 0.0, 1.1694], [15.208325, 1.479, 1.220449], [9.678705, -0.0, 3.413154], [2.48955, 1.479, 3.399116], [5.014327, -0.0, 3.645226], [12.228328, 1.479, 3.604377], [14.536951, 0.0, 3.568071], [7.32262, 1.479, 3.627262], [4.88252, 0.0, 0.008225], [12.11879, 1.479, 0.01026], [12.887188, 0.0, 4.5588], [5.641974, 1.479, 4.615317], [14.390964, 0.0, 1.763645], [7.18686, 1.479, 1.763884], [3.386939, 0.0, 2.830987], [10.579333, 1.479, 2.821074]]}}], "superlattice": {"thicknesses_A": {"β-Al₀.₂₅Ga₁.₇₅O₃": 14.2, "β-Al₁.₂₅Ga₀.₇₅O₃": 13.8}, "atoms_held": [1, 4, 7, 10, 13, 16, 19, 22, 25, 28, 31, 34, 37, 40, 43, 46, 49, 52, 55, 58, 61, 64, 67, 70, 73, 76, 79, 82, 85, 88, 91, 94, 97, 100, 103, 106, 109, 112, 115, 118], "structure_before_relaxing_A": {"symbols": ["O", "O", "O", "O", "O", "O", "O", "O", "O", "O", "O", "O", "O", "O", "O", "O", "O", "O", "O", "O", "O", "O", "O", "O", "O", "O", "O", "O", "O", "O", "O", "O", "O", "O", "O", "O", "Al", "Al", "Al", "Ga", "Ga", "Ga", "Ga", "Ga", "Ga", "Ga", "Ga", "Ga", "Ga", "Ga", "Ga", "Ga", "Ga", "Ga", "Ga", "Ga", "Ga", "Ga", "Ga", "Ga", "O", "O", "O", "O", "O", "O", "O", "O", "O", "O", "O", "O", "O", "O", "O", "O", "O", "O", "O", "O", "O", "O", "O", "O", "O", "O", "O", "O", "O", "O", "O", "O", "O", "O", "O", "O", "Al", "Al", "Al", "Al", "Al", "Al", "Al", "Al", "Al", "Al", "Al", "Al", "Al", "Al", "Al", "Ga", "Ga", "Ga", "Ga", "Ga", "Ga", "Ga", "Ga", "Ga"], "cell": [[14.392992, 0.0, 0.0], [0.0, 2.958, 0.0], [5.815929, 0.0, 27.998256]], "positions": [[3.269318, 0.0, 0.995952], [6.634137, 0.0, 5.737383], [9.998956, 0.0, 10.478814], [10.395111, 1.479, 1.037921], [13.75993, 1.479, 5.779352], [2.731757, 1.479, 10.520783], [12.755559, 0.0, 1.067124], [1.727386, 0.0, 5.808555], [5.092205, 0.0, 10.549986], [5.532957, 1.479, 0.994476], [8.897776, 1.479, 5.735907], [12.262595, 1.479, 10.477338], [8.005667, 0.0, 1.274871], [11.370486, 0.0, 6.016302], [14.735305, 0.0, 10.757733], [0.857075, 1.479, 1.247592], [4.221894, 1.479, 5.989023], [7.586713, 1.479, 10.730454], [9.681701, 0.0, 3.533268], [13.04652, 0.0, 8.274699], [16.411339, 0.0, 13.01613], [2.547719, 1.479, 3.479618], [5.912538, 1.479, 8.221049], [9.277357, 1.479, 12.96248], [5.050258, 0.0, 3.645317], [8.415077, 0.0, 8.386748], [11.779896, 0.0, 13.128179], [12.185762, 1.479, 3.67963], [15.550581, 1.479, 8.421061], [4.522408, 1.479, 13.162492], [14.544417, 0.0, 3.726295], [3.516244, 0.0, 8.467726], [6.881063, 0.0, 13.209157], [7.391378, 1.479, 3.737747], [10.756197, 1.479, 8.479178], [14.121016, 1.479, 13.220609], [4.924055, 0.0, 0.001309], [8.288874, 0.0, 4.74274], [11.653693, 0.0, 9.484171], [12.128753, 1.479, 0.015967], [1.10058, 1.479, 4.757398], [4.465399, 1.479, 9.498829], [12.801198, 0.0, 4.745589], [16.166017, 0.0, 9.48702], [5.137844, 0.0, 14.228451], [5.658584, 1.479, 4.724321], [9.023403, 1.479, 9.465752], [12.388222, 1.479, 14.207183], [14.38464, 0.0, 1.878626], [3.356467, 0.0, 6.620057], [6.721286, 0.0, 11.361488], [7.128506, 1.479, 1.886057], [10.493325, 1.479, 6.627488], [13.858144, 1.479, 11.368919], [3.406448, 0.0, 2.849085], [6.771267, 0.0, 7.590516], [10.136086, 0.0, 12.331947], [10.53601, 1.479, 2.893549], [13.900829, 1.479, 7.63498], [2.872656, 1.479, 12.376411], [13.307561, 0.0, 15.202879], [16.679049, 0.0, 19.7942], [5.657545, 0.0, 24.385521], [6.155124, 1.479, 15.18134], [9.526612, 1.479, 19.772661], [12.8981, 1.479, 24.363982], [8.506322, 0.0, 15.196059], [11.87781, 0.0, 19.78738], [15.249298, 0.0, 24.378701], [15.62327, 1.479, 15.21086], [4.601766, 1.479, 19.802181], [7.973254, 1.479, 24.393502], [3.792461, 0.0, 15.393693], [7.163949, 0.0, 19.985014], [10.535437, 0.0, 24.576335], [10.90979, 1.479, 15.444742], [14.281278, 1.479, 20.036063], [17.652766, 1.479, 24.627384], [5.38017, 0.0, 17.637447], [8.751658, 0.0, 22.228768], [12.123146, 0.0, 26.820089], [12.584007, 1.479, 17.623409], [15.955495, 1.479, 22.21473], [19.326983, 1.479, 26.806051], [15.108784, 0.0, 17.869519], [18.480272, 0.0, 22.46084], [7.458768, 0.0, 27.052161], [7.929793, 1.479, 17.82867], [11.301281, 1.479, 22.419991], [14.672769, 1.479, 27.011312], [10.238416, 0.0, 17.792364], [13.609904, 0.0, 22.383685], [16.981392, 0.0, 26.975006], [17.417077, 1.479, 17.851555], [6.395573, 1.479, 22.442876], [9.767061, 1.479, 27.034197], [14.976977, 0.0, 14.232518], [3.955473, 0.0, 18.823839], [7.326961, 0.0, 23.41516], [7.820255, 1.479, 14.234553], [11.191743, 1.479, 18.825874], [14.563231, 1.479, 23.417195], [8.588653, 0.0, 18.783093], [11.960141, 0.0, 23.374414], [15.331629, 0.0, 27.965735], [15.736431, 1.479, 18.83961], [19.107919, 1.479, 23.430931], [2.270486, 1.479, 0.023996], [10.092429, 0.0, 15.987938], [13.463917, 0.0, 20.579259], [16.835405, 0.0, 25.17058], [17.281317, 1.479, 15.988177], [6.259813, 1.479, 20.579498], [9.631301, 1.479, 25.170819], [13.481396, 0.0, 17.05528], [16.852884, 0.0, 21.646601], [5.83138, 0.0, 26.237922], [6.280798, 1.479, 17.045367], [9.652286, 1.479, 21.636688], [13.023774, 1.479, 26.228009]]}, "structure_after_relaxing_A": {"symbols": ["O", "O", "O", "O", "O", "O", "O", "O", "O", "O", "O", "O", "O", "O", "O", "O", "O", "O", "O", "O", "O", "O", "O", "O", "O", "O", "O", "O", "O", "O", "O", "O", "O", "O", "O", "O", "Al", "Al", "Al", "Ga", "Ga", "Ga", "Ga", "Ga", "Ga", "Ga", "Ga", "Ga", "Ga", "Ga", "Ga", "Ga", "Ga", "Ga", "Ga", "Ga", "Ga", "Ga", "Ga", "Ga", "O", "O", "O", "O", "O", "O", "O", "O", "O", "O", "O", "O", "O", "O", "O", "O", "O", "O", "O", "O", "O", "O", "O", "O", "O", "O", "O", "O", "O", "O", "O", "O", "O", "O", "O", "O", "Al", "Al", "Al", "Al", "Al", "Al", "Al", "Al", "Al", "Al", "Al", "Al", "Al", "Al", "Al", "Ga", "Ga", "Ga", "Ga", "Ga", "Ga", "Ga", "Ga", "Ga"], "cell": [[14.392992, 0.0, 0.0], [0.0, 2.958, 0.0], [5.815929, 0.0, 27.998256]], "positions": [[3.242573, 0.0, 1.009432], [6.634137, 0.0, 5.737383], [9.992596, 0.0, 10.481675], [10.357741, 1.479, 1.021059], [13.75993, 1.479, 5.779352], [2.733676, 1.479, 10.517406], [12.743578, 0.0, 1.077807], [1.727386, 0.0, 5.808555], [5.095907, 0.0, 10.551652], [5.543791, 1.479, 1.027033], [8.897776, 1.479, 5.735907], [12.256532, 1.479, 10.471064], [8.056011, 0.0, 1.243686], [11.370486, 0.0, 6.016302], [14.735363, 0.0, 10.751719], [0.900972, 1.479, 1.237539], [4.221894, 1.479, 5.989023], [7.582623, 1.479, 10.720427], [9.68071, 0.0, 3.52634], [13.04652, 0.0, 8.274699], [16.417994, 0.0, 13.004194], [2.550398, 1.479, 3.490813], [5.912538, 1.479, 8.221049], [9.226183, 1.479, 12.96511], [5.048489, 0.0, 3.652262], [8.415077, 0.0, 8.386748], [11.733641, 0.0, 13.130815], [12.178925, 1.479, 3.67931], [15.550581, 1.479, 8.421061], [4.559884, 1.479, 13.124382], [14.544487, 0.0, 3.713684], [3.516244, 0.0, 8.467726], [6.947137, 0.0, 13.210384], [7.396454, 1.479, 3.72797], [10.756197, 1.479, 8.479178], [14.095734, 1.479, 13.198011], [4.91037, 0.0, 0.049184], [8.288874, 0.0, 4.74274], [11.649135, 0.0, 9.48105], [12.08915, 1.479, 0.027777], [1.10058, 1.479, 4.757398], [4.468862, 1.479, 9.497974], [12.801265, 0.0, 4.73863], [16.166017, 0.0, 9.48702], [5.200619, 0.0, 14.178267], [5.659723, 1.479, 4.720985], [9.023403, 1.479, 9.465752], [12.345198, 1.479, 14.201639], [14.402942, 0.0, 1.855724], [3.356467, 0.0, 6.620057], [6.727719, 0.0, 11.36418], [7.17649, 1.479, 1.867771], [10.493325, 1.479, 6.627488], [13.852931, 1.479, 11.348379], [3.405084, 0.0, 2.86351], [6.771267, 0.0, 7.590516], [10.087701, 0.0, 12.336322], [10.534599, 1.479, 2.883962], [13.900829, 1.479, 7.63498], [2.888929, 1.479, 12.368541], [13.338262, 0.0, 15.18893], [16.679049, 0.0, 19.7942], [5.663061, 0.0, 24.385404], [6.197935, 1.479, 15.198002], [9.526612, 1.479, 19.772661], [12.89582, 1.479, 24.366947], [8.524579, 0.0, 15.182377], [11.87781, 0.0, 19.78738], [15.246054, 0.0, 24.376952], [15.61219, 1.479, 15.178358], [4.601766, 1.479, 19.802181], [7.977963, 1.479, 24.400451], [3.740609, 0.0, 15.421245], [7.163949, 0.0, 19.985014], [10.533483, 0.0, 24.580495], [10.871651, 1.479, 15.459611], [14.281278, 1.479, 20.036063], [17.655253, 1.479, 24.638972], [5.379523, 0.0, 17.641038], [8.751658, 0.0, 22.228768], [12.113389, 0.0, 26.829617], [12.582931, 1.479, 17.613965], [15.955495, 1.479, 22.21473], [19.383667, 1.479, 26.811729], [15.109672, 0.0, 17.864819], [18.480272, 0.0, 22.46084], [7.505819, 0.0, 27.05607], [7.935842, 1.479, 17.82991], [11.301281, 1.479, 22.419991], [14.628505, 1.479, 27.054438], [10.239084, 0.0, 17.802764], [13.609904, 0.0, 22.383685], [16.912822, 0.0, 26.974341], [17.411141, 1.479, 17.860753], [6.395573, 1.479, 22.442876], [9.792949, 1.479, 27.056758], [14.991177, 0.0, 14.183753], [3.955473, 0.0, 18.823839], [7.331003, 0.0, 23.417873], [7.861127, 1.479, 14.222004], [11.191743, 1.479, 18.825874], [14.560085, 1.479, 23.417999], [8.590086, 0.0, 18.789918], [11.960141, 0.0, 23.374414], [15.268231, 0.0, 28.016536], [15.735577, 1.479, 18.84309], [19.107919, 1.479, 23.430931], [2.317054, 1.479, 0.032848], [10.078129, 0.0, 16.006453], [13.463917, 0.0, 20.579259], [16.827484, 0.0, 25.170945], [17.234766, 1.479, 16.004462], [6.259813, 1.479, 20.579498], [9.63652, 1.479, 25.191735], [13.483185, 0.0, 17.041448], [16.852884, 0.0, 21.646601], [5.882878, 0.0, 26.23583], [6.282795, 1.479, 17.053919], [9.652286, 1.479, 21.636688], [13.004848, 1.479, 26.235478]]}}, "run_times": ["r²SCAN relaxation of a strained layer in the DFT code, 2 runs (20 atoms): 24 to 39 s each on 16 vCPUs (AMD EPYC, Intel Xeon).", "r²SCAN bands and permittivity of a strained layer in the DFT code, 2 runs (20 atoms): 48 to 80 s each on 16 vCPUs (AMD EPYC, Intel Xeon).", "r²SCAN, HSE06, dielectric-dependent hybrid and spin–orbit levels of a strained layer in the DFT code, 2 runs (20 atoms): 53 to 64 s each on 16 vCPUs (Intel Xeon).", "r²SCAN relaxation of the superlattice (120 atoms): 48 s on 16 vCPUs (AMD EPYC)."]}